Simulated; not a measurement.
{"formula": "BiOI", "space_group": "P4/nmm", "property": "relaxed structure and ground state", "method": {"name": "rVV10", "program": "VASP 6.6.1", "in_general": "The crystal is relaxed with density functional theory in VASP, a plane-wave PAW code, using rVV10, a nonlocal van der Waals functional, with spin. DFT starts from a learned potential's guess (PET-MAD or PET-OMat) where that lies near the starting structure, and from the starting structure too where the guess goes far. A few collinear magnetic orders are tried wherever a moment survives, and the relaxation keeps the starting symmetry unless such an order lowers it. All this is at 0 K, for perfectly ordered crystals, without zero-point energy, spin–orbit coupling or a Hubbard U. VASP gives the energies, forces and stresses, and our own optimiser moves the atoms and the cell, with the stress corrected for the finite cutoff.", "caveats": ["Spin–orbit coupling, which is left out, may narrow or close this gap. In our tests on 266 insulators with bismuth, pooled over methods from PBE and r²SCAN to hybrids and G₀W₀, it took 0.45 eV off the gap in the median, and up to 1.7."]}, "values": {"volume_Å3_per_atom": 25.57, "density_g_per_cm3": 7.62, "formation_energy_eV_per_atom": -1.062, "band_gap_eV": 1.35, "least_direct_gap_eV": 1.63, "magnetic_order": "none"}, "structure": {"origin_choice": 2, "cell": {"a": 4.06, "c": 9.308}, "sites": [["Bi", "2c", 0.25, 0.25, 0.1339], ["O", "2a", 0.75, 0.25, 0], ["I", "2c", 0.25, 0.25, 0.6638]], "relaxed_in": "rVV10", "starting_structure": "a measured one from the Crystallography Open Database", "before_relaxation": {"space_group": "P4/nmm", "origin_choice": 2, "cell": {"a": 3.994, "c": 9.155}, "sites": [["Bi", "2c", 0.25, 0.25, 0.1336], ["O", "2a", 0.75, 0.25, 0], ["I", "2c", 0.25, 0.25, 0.6659]]}}, "measured": ["Measured at 295 K: a = 3.994 Å and c = 9.155 Å (Kandanapitiye et al., Inorganic Chemistry, 2014; COD 4341500). The relaxed volume is 5.1% larger. In the measured cell, the relaxed fractional coordinates put every atom within 0.02 Å of its measured place."], "notes_on_the_results": {"notes": ["Relaxed BiOI: space group P4/nmm, 6 atoms in the primitive cell, 25.57 Å³ per atom, 7.62 g/cm³", "Neighbours: Bi has 4 O at 2.38 Å and 4 I at 3.43 Å [BiO₄I₄ square antiprism]. O has 4 Bi at 2.38 Å. I has 4 Bi at 3.43 Å. The shortest Bi–Bi distance is 3.80 Å.", "The strongest bonds, judged by their lengths, form layers, and the shortest contact between those is I–I at 4.19 Å.", "Formation energy: −1.062 eV per atom, from rhombohedral Bi (space group R-3m), O₂ molecules and solid I₂ (space group Cmce).", "Magnetism: no moments survive from a start with parallel spins.", "Band gap (rVV10): 1.35 eV, indirect, from a point near k = (0.4, 0, 0.44) to a point near k = (0, 0, 0.17). The least direct gap is 1.63 eV, at a point near k = (0, 0, 0.42). Spin–orbit coupling, which is left out, may narrow or close this gap. In our tests on 266 insulators with bismuth, pooled over methods from PBE and r²SCAN to hybrids and G₀W₀, it took 0.45 eV off the gap in the median, and up to 1.7. Here k is in the reciprocal axes of the conventional cell."]}, "run_times": {"this_calculation": ["VASP, rVV10 single point (6 atoms, 32 k-points, spin-polarised, light settings): 36 s on 16 vCPUs (AMD EPYC).", "The learned potential PET-OMat, finite-difference Hessian to precondition DFT's relaxation, 2 runs (6 atoms): 9 s each on 4 vCPUs (Intel Xeon).", "VASP, rVV10 relaxation, 2 runs (6 atoms): 2.2 min (32 k-points, 5 steps) and 2.4 min (128 k-points, 3 steps) on 16 vCPUs (AMD EPYC).", "VASP, rVV10 single point with band energies (6 atoms, 64 k-points, bands at 102 k-points): 55 s on 16 vCPUs (Intel Xeon).", "Together these used 99 vCPU-minutes."]}}